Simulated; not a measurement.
{"formula": "NaCaTaO4", "space_group": "Cmcm", "property": "orbital make-up of the electronic states", "method": {"name": "r²SCAN, with Löwdin's projections of the states", "program": "our DFT code", "known_error": "In our tests on 61 crystals, our DFT code and VASP agreed within 0.05 eV on a centre and 1 point on a share nine times in ten, but another choice of orbitals often changes a share by 10 to 60% of itself, and typically moves a centre by 0.1 eV, or by 0.3 for an early metal's d and 0.7 for a metal's p."}, "notes": ["Our DFT code projects the states on free atoms' orbitals, made orthogonal by Löwdin's method, and our own script averages over energy, so counts and shares are approximate.", "A shell's centre is the mean energy of the middle 80% of its filled states, over all its element's atoms, and its marks are the means around their 10% and 90% points. Its count includes its share of the bonds, so a formally empty shell has one too.", "What a shell has below the lowest energy that is counted, as in the 2s bands of N, O and F, is left out, so its count can be short.", "Energies are from the valence-band top, and states are counted down to −12 eV. A shell may have gaps between its marks, so its centre is a mean and needn't be a level. Weight in a distant band can pull a mark far out, and the centre too.", "The shares of the highest filled and the lowest empty state are means over any states that are degenerate with them. Those within 0.3 eV can differ, since a flatter band nearby can outweigh that state.", "The empty d shell of Ca is projected on for the shares, and not for the counts.", "The d shell of Ca is wide enough to take in part of the neighbours' states, so its weight in the filled states can be too high.", "These states are calculated without spin–orbit coupling, which would split Ta 5d.", "The remaining notes are on the crystal's structure and ground state.", "In a wide-gap oxide of Ti, V, Nb, Ta, Mo or W, the gap in r²SCAN is typically 0 to 15% below the measured edge of absorption, by our tests."], "caution": "Some of these results are doubtful; see the notes after them.", "values": {"filled_shells": {"Ta 5d": {"electrons_per_atom": 2.5, "centre_eV": -2.66, "lower_mark_eV": -3.1, "upper_mark_eV": -2.0}, "O 2p": {"electrons_per_atom": 5.0, "centre_eV": -1.6, "lower_mark_eV": -2.9, "upper_mark_eV": -0.5}}, "shares_within_0.3_eV_of_the_valence_band_top_percent": {"O 2p": 95, "Ta 5d": 2, "Ca 3d": 1, "the rest": 2}, "shares_within_0.3_eV_of_the_conduction_band_bottom_percent": {"Ca 3d": 3, "O 2p": 2, "Ta 5d": 2, "the rest": 93}, "shares_of_the_highest_filled_state_percent": {"O 2p": 96, "Ta 5d": 1, "Ca 3d": 1, "the rest": 2}, "shares_of_the_lowest_empty_state_percent": {"Ca 3d": 3, "Ta 5d": 1, "O 2p": 1, "the rest": 95}}, "structure": {"cell": {"a": 6.158, "b": 9.583, "c": 7.151}, "sites": [["Na", "4c", 0, 0.3215, 0.25], ["Ca", "4a", 0, 0, 0], ["Ta", "4c", 0, 0.6482, 0.25], ["O", "8f", 0, 0.2393, 0.5431], ["O", "8g", 0.2435, 0.5305, 0.25]], "relaxed_in": "r²SCAN", "starting_structure": "a calculated one from the Open Quantum Materials Database"}, "ground_state": {"method": "r²SCAN", "program": "our DFT code", "energy_above_hull_meV_per_atom": 75, "magnetic_order": "none"}, "notes_on_the_results": {"notes": ["The rest of the states lies in shells that aren't named, such as most elements' outer s, or in no orbital, as between the atoms. At the conduction-band bottom it is so large that the named shells are a poor description. Most metals' empty p shells aren't projected on, so their neighbours' counts and shares take in part of that weight."]}, "run_times": {"this_property": ["Our DFT code, r²SCAN single point with density of states, 2 runs (14 atoms, 100 k-points, 968-point k-mesh for the density of states): 25 to 26 s each on 16 vCPUs (Intel Xeon).", "Of these, the runs added for the analysis of the shells (methods run: r²SCAN) used 6.9 vCPU-minutes.", "Of these, the runs added for the analysis of the band edges (methods run: r²SCAN) used 6.7 vCPU-minutes.", "A calculation may also rest on runs that weren't added for it."]}}